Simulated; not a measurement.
{"material": "LaGa₀.₅Sc₀.₅O₃/KTa₀.₇₅Nb₀.₂₅O₃ on SrTiO₃(001)", "family": "junctions of perovskite oxides", "design": {"substrate": "SrTiO3", "face": "001", "first": "LaGa0.5Sc0.5O3", "second": "KTa0.75Nb0.25O3"}, "junction": "LaGa₀.₅Sc₀.₅O₃/KTa₀.₇₅Nb₀.₂₅O₃ on SrTiO₃(001)", "structure": "perovskite", "substrate": "SrTiO₃", "face": "(001)", "method": {"program": "dft", "version": "0.2.0 for most permittivities and relaxations of superlattices", "settings": "PAW at 520 eV. Each layer is relaxed in r²SCAN as a strained bulk crystal. Its band edges are those of a dielectric-dependent hybrid, which is PBE0 with its share of exact exchange set once to the inverse of the layer's electronic permittivity in r²SCAN. r²SCAN adds the shifts from a finer k-mesh and from spin–orbit coupling. The potentials at the atoms of an r²SCAN superlattice line up the two layers, whose middles are held while the interfaces relax, and the barriers are the mean of its two interfaces'."}, "check_against_measurements": {"summary": "The barrier for holes was compared with five measured junctions (Schafranek et al., 2011; Treske et al., 2015; Baniecki et al., 2017; Kim et al., 2019; Hoffmann et al., 2026), which are too few for a verdict. Two of the five are photoemission values that their authors think 0.3 and 0.4 eV too small, and two more junctions were left out since laboratories disagree. Its mean error was 0.58 eV in a value, more than the measured values' mean size of 0.34 eV, and 0.43 eV in a change between two junctions, which beats predicting no change (0.73 eV) only through one of the five. Two barriers calculated as 1.1 eV were measured as 0.16 and 0.30 eV, and one calculated as −0.54 eV as 0.15 eV. HSE06, which hadn't been chosen beforehand, did better on the same five, with 0.37 eV in a value and 0.16 eV in a change. The barrier for electrons did worse than predicting no change, with a mean error of 1.2 eV on six junctions, whose values were derived from valence offsets and gaps, or from tunnelling fits that their authors call underestimates (Kim et al., 2017 and 2019; Cho et al., 2021). Alloys and the gaps are unchecked.", "properties": {"barrier for holes": {"bar": "missed, with too few cases, an error in a change of 0.43 eV, against a bar of 0.35 and 0.73 for predicting no change, and an error in a value of 0.58 eV, against a bar of 0.17", "least_change_taken_as_resolved": "0.75 eV"}}, "failed": {"barrier for electrons": "an error in a change of 0.83 eV, against a bar of 0.13 and 0.27 for predicting no change"}}, "warnings": "An alloy is one small ordered cell, the interfaces are undoped, and the atoms don't vibrate. Whether a layer could be grown, or would relax its strain, separate or take another structure, is untested. Each bulk layer keeps a centre of inversion, so a ferroelectric is calculated unpolarised. The superlattice's free planes can polarise. In five junctions with a titanate, barring their moves in the plane changed the r²SCAN line-up by up to 0.05 eV. Relaxed in the DFT code's r²SCAN, eleven alloys' lattice constants lay from 0.1% below to 0.8% above the interpolated ones, so an alloy's strains can be out by that much. Two B cations in equal amounts are in rock-salt order, whose gap may be far from a random alloy's. The layers share an AO plane at one interface and a BO₂ plane at the other, and the barriers are the mean of the two. Those planes leave no charge even where the cations' valences differ, so any electron gas is left out.", "definitions": "The barrier for electrons is the second layer's conduction edge less the first's, and that for holes is the first's valence edge less the second's. Of the four methods, the last is the result, and the only one that the check against measurements speaks of. The substrate only sets the lattice in the plane. Strain is positive under tension, against a lattice that in an alloy is interpolated linearly between calculated ones.", "barriers_from_the_first_layer_into_the_second_eV": {"r²SCAN": {"electrons": -2.766, "holes": 0.268}, "HSE06": {"electrons": -3.237, "holes": 0.243}, "dielectric-dependent hybrid": {"electrons": -3.241, "holes": 0.139}, "that hybrid with spin–orbit coupling": {"electrons": -3.301, "holes": 0.141}}, "calculated_alignment": "staggered (type II)", "layers": [{"material": "LaGa₀.₅Sc₀.₅O₃", "is_an_ordered_model_of_an_alloy": true, "strains_along_the_cell_vectors_in_the_plane_percent": [-1.73, -1.73], "principal_strains_in_the_plane_percent": [-1.73, -1.73], "strain_along_the_growth_percent": 1.63, "mean_bonds_A": {"Ga–O": 1.982, "Sc–O": 2.071}, "mean_B_O_B_angles_degrees": {"in the plane": 153.6, "across the plane": 155.1}, "electronic_permittivity_r2scan": 4.63, "share_of_exact_exchange": 0.216, "orbitals_of_the_edges_r2scan": {"valence": {"O 2p": 0.953, "Ga 3d": 0.009, "La 5p": 0.021, "La 5d": 0.012}, "conduction": {"O 2s": 0.009, "O 2p": 0.023, "Sc 3d": 0.285, "La 5d": 0.18, "La 4f": 0.498}}, "gap_eV": {"r²SCAN": 4.88, "HSE06": 6.302, "dielectric-dependent hybrid": 6.707, "that hybrid with spin–orbit coupling": 6.711}, "structure_before_relaxing_A": {"symbols": ["O", "O", "O", "O", "O", "O", "O", "O", "O", "O", "O", "O", "Ga", "Sc", "Sc", "Ga", "La", "La", "La", "La"], "cell": [[5.524, 0.0, 0.0], [0.0, 5.524, 0.0], [0.0, 0.0, 8.032458]], "positions": [[1.2429, 1.5191, -0.200819], [4.0049, 1.2429, 0.200819], [1.5191, 4.2811, -0.200819], [4.2811, 4.0049, 0.200819], [0.27619, 0.0, 2.008114], [2.48581, 2.762, 2.008114], [1.2429, 1.5191, 4.217048], [4.0049, 1.2429, 3.81541], [1.5191, 4.2811, 4.217048], [4.2811, 4.0049, 3.81541], [-0.27619, 0.0, 6.024343], [3.03819, 2.762, 6.024343], [0.0, 0.0, 0.0], [2.762, 2.762, 0.0], [0.0, 0.0, 4.016229], [2.762, 2.762, 4.016229], [2.762, 0.0, 2.008114], [0.0, 2.762, 2.008114], [2.762, 0.0, 6.024343], [0.0, 2.762, 6.024343]]}, "structure_after_relaxing_A": {"symbols": ["O", "O", "O", "O", "O", "O", "O", "O", "O", "O", "O", "O", "Ga", "Sc", "Sc", "Ga", "La", "La", "La", "La"], "cell": [[5.524, 0.0, 0.0], [0.0, 5.524, 0.0], [0.052144, 0.0, 8.078818]], "positions": [[1.181517, 1.560957, 7.733944], [3.978687, 1.138809, 0.351303], [1.597457, 4.385191, 7.727514], [4.394627, 3.963043, 0.344874], [0.450951, 0.084477, 1.984826], [2.337121, 2.846477, 2.054583], [1.24276, 1.623191, 4.390712], [3.917445, 1.201043, 3.694535], [1.658699, 4.322957, 4.384283], [4.333385, 3.900809, 3.688106], [5.125193, -0.084477, 6.093992], [3.239023, 2.677523, 6.024235], [-0.0, -0.0, -0.0], [2.762, 2.762, 0.0], [0.026072, -0.0, 4.039409], [2.788072, 2.762, 4.039409], [2.822509, -0.169903, 2.030172], [-0.034437, 2.592097, 2.009237], [2.753635, 0.169903, 6.048646], [0.086581, 2.931903, 6.069581]]}}, {"material": "KTa₀.₇₅Nb₀.₂₅O₃", "is_an_ordered_model_of_an_alloy": true, "strains_along_the_cell_vectors_in_the_plane_percent": [-2.14, -2.14], "principal_strains_in_the_plane_percent": [-2.14, -2.14], "strain_along_the_growth_percent": 0.83, "mean_bonds_A": {"Ta–O": 1.972, "Nb–O": 1.974}, "mean_B_O_B_angles_degrees": {"in the plane": 180.0, "across the plane": 180.0}, "electronic_permittivity_r2scan": 5.04, "share_of_exact_exchange": 0.198, "orbitals_of_the_edges_r2scan": {"valence": {"O 2p": 0.999}, "conduction": {"Ta 5d": 0.446, "Nb 4d": 0.549}}, "gap_eV": {"r²SCAN": 2.383, "HSE06": 3.308, "dielectric-dependent hybrid": 3.605, "that hybrid with spin–orbit coupling": 3.551}, "structure_before_relaxing_A": {"symbols": ["O", "O", "O", "O", "O", "O", "O", "O", "O", "O", "O", "O", "Ta", "Ta", "Ta", "Nb", "K", "K", "K", "K"], "cell": [[5.524, 0.0, 0.0], [0.0, 5.524, 0.0], [0.0, 0.0, 8.087463]], "positions": [[1.2429, 1.5191, -0.202193], [4.0049, 1.2429, 0.202193], [1.5191, 4.2811, -0.202193], [4.2811, 4.0049, 0.202193], [0.276192, 0.0, 2.021866], [2.485808, 2.762, 2.021866], [1.2429, 1.5191, 4.245924], [4.0049, 1.2429, 3.841539], [1.5191, 4.2811, 4.245924], [4.2811, 4.0049, 3.841539], [-0.276192, 0.0, 6.065597], [3.038192, 2.762, 6.065597], [0.0, 0.0, 0.0], [2.762, 2.762, 0.0], [0.0, 0.0, 4.043731], [2.762, 2.762, 4.043731], [2.762, 0.0, 2.021866], [0.0, 2.762, 2.021866], [2.762, 0.0, 6.065597], [0.0, 2.762, 6.065597]]}, "structure_after_relaxing_A": {"symbols": ["O", "O", "O", "O", "O", "O", "O", "O", "O", "O", "O", "O", "Ta", "Ta", "Ta", "Nb", "K", "K", "K", "K"], "cell": [[5.524, 0.0, 0.0], [0.0, 5.524, 0.0], [-4.2e-05, 4.8e-05, 8.049216]], "positions": [[1.380094, 1.380867, 8.049212], [4.143179, 1.380135, 1e-05], [1.380778, 4.143913, 8.049207], [4.143863, 4.143181, 5e-06], [3.1e-05, 4e-05, 2.013928], [2.762002, 2.762032, 2.008677], [1.380877, 1.381734, 4.024612], [4.142267, 1.380922, 4.024595], [1.381691, 4.143126, 4.024621], [4.143081, 4.142313, 4.024604], [5.523926, 7e-06, 6.035288], [2.761956, 2.762016, 6.04054], [0.0, -0.0, -0.0], [2.762, 2.762, -0.0], [-2.1e-05, 2.4e-05, 4.024608], [2.761979, 2.762024, 4.024608], [2.762012, 1.3e-05, 2.014797], [9e-06, 2.762027, 2.014794], [2.761946, 3.5e-05, 6.03442], [-5.1e-05, 2.762021, 6.034422]]}}], "superlattice": {"thicknesses_A": {"KTa₀.₇₅Nb₀.₂₅O₃": 22.1, "LaGa₀.₅Sc₀.₅O₃": 26.3}, "atoms_held": [1, 3, 6, 8, 11, 14, 17, 20, 23, 26, 29, 31, 34, 36, 39, 42, 45, 48, 51, 53, 56, 59, 63, 66, 70, 73, 76, 79, 82, 85, 89, 92, 95, 98, 102, 105, 108, 111, 115, 118], "structure_before_relaxing_A": {"symbols": ["O", "O", "O", "O", "O", "O", "O", "O", "O", "O", "O", "O", "O", "O", "O", "O", "O", "O", "O", "O", "O", "O", "O", "O", "O", "O", "O", "O", "O", "O", "O", "O", "O", "Ta", "Ta", "Ta", "Ta", "Ta", "Ta", "Ta", "Ta", "Nb", "Nb", "Nb", "K", "K", "K", "K", "K", "K", "K", "K", "K", "K", "K", "O", "O", "O", "O", "O", "O", "O", "O", "O", "O", "O", "O", "O", "O", "O", "O", "O", "O", "O", "O", "O", "O", "O", "O", "O", "O", "O", "O", "O", "O", "O", "O", "O", "O", "O", "O", "O", "O", "O", "Ga", "Ga", "Ga", "Sc", "Sc", "Sc", "Sc", "Sc", "Sc", "Sc", "Ga", "Ga", "Ga", "La", "La", "La", "La", "La", "La", "La", "La", "La", "La", "La", "La", "La"], "cell": [[5.524, 0.0, 0.0], [0.0, 5.524, 0.0], [0.169353, 0.000132, 48.391502]], "positions": [[1.380136, 1.380819, -4e-06], [1.380094, 1.380867, 8.049212], [1.380052, 1.380915, 16.098428], [4.143137, 1.380183, 8.049226], [4.143095, 1.380231, 16.098442], [1.550173, 4.143997, 48.391493], [1.380778, 4.143913, 8.049207], [1.380736, 4.143961, 16.098423], [4.143821, 4.143229, 8.049221], [4.143779, 4.143277, 16.098437], [5.524031, 4e-05, 2.013928], [5.523989, 8.8e-05, 10.063144], [5.523947, 0.000136, 18.11236], [2.762002, 2.762032, 2.008677], [2.76196, 2.76208, 10.057893], [2.761918, 2.762128, 18.107109], [1.380877, 1.381734, 4.024612], [1.380835, 1.381782, 12.073828], [1.380793, 1.38183, 20.123044], [4.142267, 1.380922, 4.024595], [4.142225, 1.38097, 12.073811], [4.142183, 1.381018, 20.123027], [1.381691, 4.143126, 4.024621], [1.381649, 4.143174, 12.073837], [1.381607, 4.143222, 20.123053], [4.143081, 4.142313, 4.024604], [4.143039, 4.142361, 12.07382], [4.142997, 4.142409, 20.123036], [5.523926, 5.524007, 6.035288], [5.523884, 5.5e-05, 14.084504], [2.761956, 2.762016, 6.04054], [2.761914, 2.762064, 14.089756], [2.761872, 2.762112, 22.138972], [0.0, 0.0, -0.0], [5.523958, 4.8e-05, 8.049216], [5.523916, 9.6e-05, 16.098432], [2.761958, 2.762048, 8.049216], [2.761916, 2.762096, 16.098432], [5.523979, 2.4e-05, 4.024608], [5.523937, 7.2e-05, 12.073824], [5.523895, 0.00012, 20.12304], [2.761979, 2.762024, 4.024608], [2.761937, 2.762072, 12.073824], [2.761895, 2.76212, 20.12304], [2.762012, 1.3e-05, 2.014797], [2.76197, 6.1e-05, 10.064013], [2.761928, 0.000109, 18.113229], [5.524009, 2.762027, 2.014794], [5.523967, 2.762075, 10.06401], [5.523925, 2.762123, 18.113226], [2.761946, 3.5e-05, 6.03442], [2.761904, 8.3e-05, 14.083636], [5.523949, 2.762021, 6.034422], [5.523907, 2.762069, 14.083638], [5.523865, 2.762117, 22.132854], [1.142293, 1.561089, 23.810175], [1.194437, 1.561089, 31.888993], [1.246581, 1.561089, 39.967811], [3.991607, 1.138941, 24.506352], [4.043751, 1.138941, 32.58517], [4.095895, 1.138941, 40.663988], [3.978687, 1.138809, 0.351303], [1.558233, 4.385323, 23.803745], [1.610377, 4.385323, 31.882563], [1.662521, 4.385323, 39.961381], [4.407547, 3.963175, 24.499923], [4.459691, 3.963175, 32.578741], [4.511835, 3.963175, 40.657559], [4.394627, 3.963043, 0.344874], [0.463871, 0.084609, 26.139875], [0.516015, 0.084609, 34.218693], [0.568159, 0.084609, 42.297511], [2.350041, 2.846609, 26.209632], [2.402185, 2.846609, 34.28845], [2.454329, 2.846609, 42.367268], [1.25568, 1.623323, 28.545761], [1.307824, 1.623323, 36.624579], [1.359968, 1.623323, 44.703397], [3.930365, 1.201175, 27.849584], [3.982509, 1.201175, 35.928402], [4.034653, 1.201175, 44.00722], [1.671619, 4.323089, 28.539332], [1.723763, 4.323089, 36.61815], [1.775907, 4.323089, 44.696968], [4.346305, 3.900941, 27.843155], [4.398449, 3.900941, 35.921973], [4.450593, 3.900941, 44.000791], [5.085969, 5.439655, 22.170223], [5.138113, 5.439655, 30.249041], [5.190257, 5.439655, 38.327859], [5.242401, 5.439655, 46.406677], [3.251943, 2.677655, 30.179284], [3.304087, 2.677655, 38.258102], [3.356231, 2.677655, 46.33692], [5.53692, 0.000132, 24.155049], [5.589064, 0.000132, 32.233867], [5.641208, 0.000132, 40.312685], [2.77492, 2.762132, 24.155049], [2.827064, 2.762132, 32.233867], [2.879208, 2.762132, 40.312685], [2.762, 2.762, 0.0], [5.562992, 0.000132, 28.194458], [5.615136, 0.000132, 36.273276], [5.66728, 0.000132, 44.352094], [2.800992, 2.762132, 28.194458], [2.853136, 2.762132, 36.273276], [2.90528, 2.762132, 44.352094], [2.835429, 5.354229, 26.185221], [2.887573, 5.354229, 34.264039], [2.939717, 5.354229, 42.342857], [5.502483, 2.592229, 26.164286], [5.554627, 2.592229, 34.243104], [5.606771, 2.592229, 42.321922], [2.714411, 0.170035, 22.124877], [2.766555, 0.170035, 30.203695], [2.818699, 0.170035, 38.282513], [2.870843, 0.170035, 46.361331], [5.623501, 2.932035, 30.22463], [0.151645, 2.932035, 38.303448], [0.203789, 2.932035, 46.382266]]}, "structure_after_relaxing_A": {"symbols": ["O", "O", "O", "O", "O", "O", "O", "O", "O", "O", "O", "O", "O", "O", "O", "O", "O", "O", "O", "O", "O", "O", "O", "O", "O", "O", "O", "O", "O", "O", "O", "O", "O", "Ta", "Ta", "Ta", "Ta", "Ta", "Ta", "Ta", "Ta", "Nb", "Nb", "Nb", "K", "K", "K", "K", "K", "K", "K", "K", "K", "K", "K", "O", "O", "O", "O", "O", "O", "O", "O", "O", "O", "O", "O", "O", "O", "O", "O", "O", "O", "O", "O", "O", "O", "O", "O", "O", "O", "O", "O", "O", "O", "O", "O", "O", "O", "O", "O", "O", "O", "O", "Ga", "Ga", "Ga", "Sc", "Sc", "Sc", "Sc", "Sc", "Sc", "Sc", "Ga", "Ga", "Ga", "La", "La", "La", "La", "La", "La", "La", "La", "La", "La", "La", "La", "La"], "cell": [[5.524, 0.0, 0.0], [0.0, 5.524, 0.0], [0.169353, 0.000132, 48.391502]], "positions": [[1.324931, 1.514993, 47.982778], [1.380094, 1.380867, 8.049212], [1.368067, 1.392186, 16.082103], [4.143137, 1.380183, 8.049226], [4.133846, 1.376355, 16.103515], [1.669538, 4.365552, 47.966305], [1.380778, 4.143913, 8.049207], [1.387622, 4.155197, 16.078398], [4.143821, 4.143229, 8.049221], [4.147795, 4.13766, 16.111605], [5.626883, 0.014913, 1.983831], [5.523989, 8.8e-05, 10.063144], [5.559294, -0.001971, 18.108397], [2.668975, 2.775496, 2.086312], [2.76196, 2.76208, 10.057893], [2.709581, 2.752104, 18.099367], [1.378006, 1.370448, 4.072745], [1.380835, 1.381782, 12.073828], [1.568069, 1.172017, 20.287316], [4.154683, 1.381188, 4.002603], [4.142225, 1.38097, 12.073811], [4.28284, 1.523239, 20.034572], [1.365447, 4.145854, 4.072693], [1.381649, 4.143174, 12.073837], [1.231785, 3.999069, 20.189985], [4.142389, 4.160155, 4.00254], [4.143039, 4.142361, 12.07382], [3.94085, 4.330809, 20.095694], [5.505441, 5.525498, 6.042018], [5.523884, 5.5e-05, 14.084504], [2.773516, 2.764452, 6.067013], [2.761914, 2.762064, 14.089756], [2.913504, 2.730507, 22.049389], [-0.052499, 0.013932, 0.061462], [5.523958, 4.8e-05, 8.049216], [5.523944, 0.003034, 16.096204], [2.761958, 2.762048, 8.049216], [2.75602, 2.764489, 16.08428], [5.531291, -0.004926, 4.088335], [5.523937, 7.2e-05, 12.073824], [5.516856, 0.014202, 20.139801], [2.755903, 2.756398, 3.990853], [2.761937, 2.762072, 12.073824], [2.779041, 2.785469, 20.115821], [2.769362, -0.013865, 2.048579], [2.76197, 6.1e-05, 10.064013], [2.757914, 0.015431, 18.074073], [5.501659, 2.748614, 2.047677], [5.523967, 2.762075, 10.06401], [5.519823, 2.777682, 18.072843], [2.763174, -0.000637, 6.046992], [2.761904, 8.3e-05, 14.083636], [5.521771, 2.761275, 6.046935], [5.523907, 2.762069, 14.083638], [5.553194, 2.782377, 22.25979], [1.302093, 1.415532, 24.008269], [1.194437, 1.561089, 31.888993], [1.247985, 1.561809, 39.960055], [4.050866, 1.126079, 24.387362], [4.043751, 1.138941, 32.58517], [4.095357, 1.141327, 40.641726], [3.937044, 1.133473, -0.012608], [1.623725, 4.378671, 23.954541], [1.610377, 4.385323, 31.882563], [1.662097, 4.384063, 39.953989], [4.377849, 4.014869, 24.501148], [4.459691, 3.963175, 32.578741], [4.508842, 3.964754, 40.637127], [4.404434, 3.940609, -0.015489], [0.429843, 0.054023, 26.190731], [0.516015, 0.084609, 34.218693], [0.558943, 0.082059, 42.250056], [2.392802, 2.838719, 26.239421], [2.402185, 2.846609, 34.28845], [2.46525, 2.84676, 42.33536], [1.257078, 1.632969, 28.545543], [1.307824, 1.623323, 36.624579], [1.339578, 1.630129, 44.611155], [3.930931, 1.190926, 27.866418], [3.982509, 1.201175, 35.928402], [4.022441, 1.187929, 43.987001], [1.695846, 4.334608, 28.540997], [1.723763, 4.323089, 36.61815], [1.779184, 4.337148, 44.609494], [4.379333, 3.876818, 27.864816], [4.398449, 3.900941, 35.921973], [4.463819, 3.885397, 43.987413], [5.297647, 5.505597, 22.071909], [5.141293, 5.439216, 30.262516], [5.190257, 5.439655, 38.327859], [5.314051, 5.474913, 46.331767], [3.254535, 2.676318, 30.1884], [3.304087, 2.677655, 38.258102], [3.285433, 2.687565, 46.264795], [5.599922, -0.03738, 24.223891], [5.589064, 0.000132, 32.233867], [5.637656, 0.000572, 40.287535], [2.777351, 2.736105, 24.198048], [2.827064, 2.762132, 32.233867], [2.88153, 2.76247, 40.291967], [2.749532, 2.794689, 0.006834], [5.563985, -5.4e-05, 28.213221], [5.615136, 0.000132, 36.273276], [5.675837, -0.0044, 44.28039], [2.819184, 2.763922, 28.209167], [2.853136, 2.762132, 36.273276], [2.89047, 2.765094, 44.305653], [2.831286, 5.369488, 26.188508], [2.887573, 5.354229, 34.264039], [2.932993, 5.35348, 42.304702], [5.533179, 2.605313, 26.155189], [5.554627, 2.592229, 34.243104], [5.612948, 2.591699, 42.286304], [2.783778, 0.071248, 22.364253], [2.769815, 0.173385, 30.207786], [2.818699, 0.170035, 38.282513], [2.886757, 0.180445, 46.276672], [5.627468, 2.933275, 30.220467], [0.151645, 2.932035, 38.303448], [0.148362, 2.905067, 46.288377]]}}, "run_times": ["r²SCAN relaxation of a strained layer in the DFT code, 4 runs (20 atoms): 34 to 62 s each on 16 vCPUs (AMD EPYC, Intel Xeon).", "r²SCAN bands and permittivity of a strained layer in the DFT code (20 atoms): 68 s on 16 vCPUs (AMD EPYC).", "r²SCAN, HSE06, dielectric-dependent hybrid and spin–orbit levels of a strained layer in the DFT code, 2 runs (20 atoms): 100 to 135 s each on 16 vCPUs (AMD EPYC).", "r²SCAN bands and permittivity of a strained layer in the DFT code (20 atoms): 304 s on 16 vCPUs (AMD EPYC).", "r²SCAN relaxation of the superlattice (120 atoms): 217 s on 16 vCPUs (Intel Xeon)."]}